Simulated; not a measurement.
{"formula": "Fr2ZrAg2Po4", "space_group": "C222", "property": "Bader charges", "method": {"name": "r²SCAN+rVV10, with Bader's analysis of the density", "program": "our DFT code", "known_error": "In our tests on over 100 crystals, our DFT code's and VASP's mean charges of an element differed by 0.01 e in the median, and by about 0.3 e at most, in perchlorates, where our DFT code's match a calculation with all the electrons."}, "notes": ["A Bader charge is not an oxidation state: in a salt it's usually smaller, and in an alloy it also counts how the atoms share the space.", "Our own script averages the atoms' charges, and gives any maximum of the density on a bond between two like atoms of a non-metal or metalloid to those atoms.", "The values leave out spin–orbit coupling.", "The remaining notes are on the crystal's structure and ground state.", "Nearly all the compounds of Fr and Po from which the hull is built are copies of like elements' compounds, so a missing competing phase is likelier than usual.", "Without spin–orbit coupling, the gap in r²SCAN+rVV10 of a compound of Pb, Bi or Po can be far wider than the real one, as it is in PbTe and Bi₂Te₃.", "With spin–orbit coupling a gap in r²SCAN+rVV10 is usually too narrow, so it needn't be nearer the real one than the gap without."], "values": {"mean_charges_e": {"Fr": 0.75, "Zr": 1.59, "Ag": -0.04, "Po": -0.75}, "mean_basin_volumes_Å3": {"Fr": 43.9, "Zr": 18.0, "Ag": 26.0, "Po": 48.6}}, "structure": {"cell": {"a": 6.706, "b": 15.67, "c": 6.703}, "sites": [["Fr", "4k", 0.25, 0.25, 0.741], ["Zr", "2a", 0, 0, 0], ["Ag", "2b", 0, 0.5, 0], ["Ag", "2d", 0, 0, 0.5], ["Po", "8l", 0.2448, 0.1059, 0.2435]], "relaxed_in": "r²SCAN+rVV10", "starting_structure": "a guess, made by putting other elements into another crystal's structure, with its cell estimated from like compounds, by learned potentials and a fit to DFT's volumes"}, "ground_state": {"method": "r²SCAN+rVV10", "program": "our DFT code", "energy_above_hull_meV_per_atom": 0, "magnetic_order": "none"}, "run_times": {"this_property": ["Our DFT code, r²SCAN+rVV10 single point with Bader charges (9 atoms, 120 k-points): 63 s on 4 vCPUs (Intel Xeon)."]}}